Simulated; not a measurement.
{"formula": "Cu2ZnSiSe2S2", "space_group": "C2", "property": "point defect", "of": {"defect": "Co on Zn's site"}, "method": {"name": "r²SCAN supercell at one k-point, searched from several starting structures in PBEsol, corrected for its size, and set against HSE06's band edges", "program": "VASP 6.6.1, with our DFT code for the band edges and the permittivity, and pydefect 0.10.1 for the correction", "known_error": "Twenty-nine levels of Ti to Cu, nearly all in tetrahedral semiconductors, were 0.2 eV from measured ones on average, but both in gaps of over 3.5 eV were 0.8 too high; formation energies were 0.5 eV off for Schottky and Frenkel pairs, nearly all in halides, and a like calculation of neutral oxygen vacancies was 0.8 eV off."}, "notes": ["Charges from +3 to −3 were calculated, in a supercell of 48 atoms whose images lie 10.1 Å apart. There, at one mean-value k-point, away from Γ, VASP relaxed 38 defect structures with PBEsol, and then, with r²SCAN, the best at each charge that the defect held. A relaxation stops, often at its first step in the second functional, once it is predicted to gain under 4 meV more in the first or 8 meV in the second, and that gain is counted. One that runs out of steps may have up to 50 meV left. The size correction (after Kumagai and Oba) uses a static permittivity of 9.2 to 10.2 by axis.", "The remaining notes are on the crystal's structure and ground state.", "r²SCAN puts Cu's and Ag's filled d levels too high, so such a compound's gap is typically 0.6 to 1.1 eV too narrow, and can close."], "caution": "Some of these results are doubtful; see the notes after them.", "values": {"host_band_gap_eV": 2.06, "stable_charges": [0, -1], "further_charges_may_be_stable": true, "transition_levels": [{"charges": "0/-1", "above_valence_band_eV": 1.52, "below_conduction_band_eV": 0.54}], "formation_energy_with_fermi_level_at_valence_band_top_eV": {"+3": 1.22, "+1": 0.68, "0": 0.41, "-1": 1.93, "-2": 4.56}, "formation_energy_with_fermi_level_in_mid_gap_eV": 0.41, "growth_for_these_energies": {"favours_the_defect": "most", "chemical_potentials_from_elements_at_0_K_eV": {"Co": -0.63, "Zn": -1.08}, "in_equilibrium_with": ["the phases into which the crystal would decompose, in its place", "solid Cu₄Si from our own calculations", "solid ZnSe from the Materials Project", "solid Cu₃SiSe₄ from OQMD", "solid SiSe₂ (structure by analogy)", "solid CoSi from the Materials Project"]}, "unpaired_electrons": {"0": 3, "-1": 2}, "capture_of_a_carrier": {"charge_before": -1, "captures": "hole", "zero_phonon_line_eV": 1.52, "relaxation_energy_eV": 0.18, "mean_phonon_energy_meV": 33, "huang_rhys_factor": 5.4, "classical_barrier_to_nonradiative_capture_eV": 2.55, "emission_peak_if_radiative_eV": 1.34, "emission_width_at_300_K_eV": 0.24}}, "structure": {"cell": {"a": 12.006, "b": 5.363, "c": 5.373, "beta": 116.04}, "sites": [["Cu", "4c", 0.2502, 0, 0.2811], ["Zn", "2a", 0, 0.4911, 0], ["Si", "2b", 0, 0.0148, 0.5], ["Se", "4c", 0.1277, 0.7682, 0.8631], ["S", "4c", 0.1204, 0.2381, 0.3859]], "relaxed_in": "r²SCAN", "starting_structure": "a calculated one from the Open Quantum Materials Database"}, "ground_state": {"method": "r²SCAN", "program": "our DFT code", "energy_above_hull_meV_per_atom": 10, "magnetic_order": "none"}, "notes_on_the_results": {"notes": ["Aligned by the mean electrostatic potential, HSE06's valence-band top lies 0.66 eV below r²SCAN's, and its conduction-band bottom 0.15 eV above r²SCAN's, whose gap is 1.25 eV with the supercell's settings. Unless it is said below, a deep level stays put while those edges move, so its depth changes by that edge's shift.", "No positive state was found to be stable in the gap (though the crossing (+1/0) lies only 0.28 eV inside the valence band).", "At a charge of 0, with three unpaired electrons and 84% of the atoms' spin on one Co, it has 2 S at 2.31 Å and 2 Se at 2.45 Å, where Zn had 2 S at 2.37 Å and 2 Se at 2.47 Å. At a charge of −1, with two unpaired electrons and 94% of the atoms' spin on one Co, it has 2 S at 2.26 to 2.34 Å and 2 Se at 2.42 to 2.49 Å, where Zn had 2 S at 2.37 Å and 2 Se at 2.47 Å.", "These energies put the crystal 10 meV per atom above its competing phases of other formulas, which is within the functional's error, so it is taken as level with them, which narrows the chemical potentials' range or fixes them.", "At a charge of −1 the defect can capture a hole from the valence-band top, which frees 1.52 eV. The atoms then move, by 2.1 amu^½ Å in mass-weighted distance, and give 0.18 eV to phonons, so the emission peaks at 1.34 eV. Of that relaxation, 0.06 eV is the correction for the cell's size, mostly for the ions' polarisation beyond it. The motion and its forces are only those within the cell. By the forces that set off that motion, the phonons' mean energy is 33 meV, and so the Huang–Rhys factor is 5.4. That makes the band 0.18 eV wide at half its height in the cold, and 0.24 eV at 300 K. The two states' parabolas cross 2.5 eV up, which is the classical barrier to capture without light. Any error in HSE06's gap passes into these energies. Stiff modes rule the phonons' mean energy, so the Huang–Rhys factor is a lower bound. This isn't the light of a transition within Co's own d or f shells, which wasn't calculated. In our tests in GaN, this method's emission peaks were 0.15 to 0.9 eV too low.", "Where Co has a partly filled d or f shell, its levels are less sure, since r²SCAN misplaces such a shell. At a charge of +3 a state with four unpaired electrons lay lowest in PBEsol, but had some of its charge in a band. So the one that was kept, with no unpaired electrons, may be an excited state, and that charge more stable than it seems.", "With the Fermi level at the valence-band top, the formation energy is 7.40 eV at a charge of −3. By these runs that charge is never stable, and in a larger cell the defect may not keep it.", "With the Fermi level less than 0.13 eV below the conduction-band bottom its energy is below zero, so it would form until it had pushed the Fermi level back.", "At a charge of +1, where it isn't stable, the last carriers may be the band's own, which only so small a cell holds near the defect. Only the nearest neighbours are listed, so longer bonds may be left out."]}, "run_times": {"this_property": ["Our DFT code, r²SCAN single point (8 atoms, 60 k-points): 18 s on 4 vCPUs (AMD EPYC 7R13).", "Our DFT code, HSE06 single point with band energies (8 atoms, 5×5×5 k-mesh, bands at 2 k-points): 68 s on 16 vCPUs (AMD EPYC).", "Our DFT code, r²SCAN single point with band energies (8 atoms, 128 k-points, bands at 4 k-points): 18 s on 4 vCPUs (Intel Xeon 6975P-C).", "Our DFT code, r²SCAN DFPT Γ-point phonons, permittivity and Born charges with their ground state (8 atoms, 128 k-points, further k-points of its own for the field's response): 6 s on one H100 GPU.", "pydefect, finite-size charge corrections, 42 runs: 2 to 3 s each on 4 vCPUs, summing to 87 s.", "Its runs, timed or not, include those on the perfect crystal, and any on an element, but not those behind its hull of competing phases."]}}